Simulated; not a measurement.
{"formula": "CdNiPuO6", "space_group": "C2/c", "property": "magnetic ground state among collinear orders", "method": {"name": "r²SCAN+U (U = 2.4 eV on Ni and 1 eV on Pu)", "program": "dft", "known_error": "On oxides and halides with a U in our tests, it told rightly whether a magnet has a net moment or is an antiferromagnet in 158 of 184, missed measured ordered moments by 0.3 μB on average, and gave an order to 10 of 11 that really have none."}, "notes": ["The moments are spins alone, and a site's is that within a sphere whose radius is about 0.4 of its atom's shortest bond.", "A label such as O1 counts that element's sites, in the structure's order.", "The values with spin–orbit coupling rest on a further run, with no atom moved and the spins started along c. All the others leave it out. A small change in an actinide's spin doesn't show that the coupling matters little.", "The moments on plutonium are the spins alone, without the orbital moment, which opposes the spin and is usually as large or larger. The real moments on plutonium, and their order, may be quite different, or they may vanish.", "In our tests on oxides, the gap in r²SCAN with a U missed measured ones by 0.5 eV on average, and was about as often too wide as too narrow."], "caution": "Some of these results are doubtful; see the notes after them.", "structure": {"cell": {"a": 5.314, "b": 8.714, "c": 9.748, "beta": 91.53}, "sites": [["Cd", "4a", 0, 0, 0], ["Ni", "4e", 0, 0.3237, 0.25], ["Pu", "4e", 0, 0.6611, 0.25], ["O", "8f", 0.1339, 0.4862, 0.3616], ["O", "8f", 0.1664, 0.1847, 0.8638], ["O", "8f", 0.1666, 0.1736, 0.3566]], "relaxed_in": "r²SCAN+U (U = 2.4 eV on Ni and 1 eV on Pu)", "starting_structure": "a calculated one from the Alexandria database"}, "values": {"magnetic_order": "antiferromagnetic", "kind_of_order_is_decided_in_this_method": true, "net_moment_μB_per_formula_unit": 0.0, "site_moments_μB": {"Ni": [0.98, -0.98], "Pu": [1.26, -1.26], "O1": [0.12, -0.12], "O2": [0.16, -0.16], "O3": [0.06, -0.06]}, "with_spin_orbit": {"sizes_of_spin_moments_μB": {"Ni": 0.99, "Pu": 1.13, "O": 0.1}}, "without_it_on_the_same_k_points": {"sizes_of_spin_moments_μB": {"Ni": 0.98, "Pu": 1.26, "O": 0.11}}, "list_of_orders_from_another_structure_or_filling": [{"order": "the ground state's order (spins opposed in none of the Ni–Pu pairs at 2.94 Å, all at 3.01 Å and all at 4.88 Å)", "energy_meV_per_magnetic_atom": -2.7}, {"order": "spins opposed in all of the Ni–Pu pairs at 2.94 Å, all at 3.01 Å and none at 4.88 Å", "energy_meV_per_magnetic_atom": -1.9}, {"order": "Ni opposed to Pu (spins opposed in all of the Ni–Pu pairs at 2.94 Å, all at 3.01 Å and all at 4.88 Å)", "energy_meV_per_magnetic_atom": -1.4}, {"order": "parallel spins", "energy_meV_per_magnetic_atom": 0}]}, "ground_state": {"method": "r²SCAN+U", "program": "dft", "energy_above_hull_meV_per_atom": 146}, "notes_on_the_results": {"notes": ["By their coarse meshes of k-points, the list's energies can be several meV off.", "The runs in the list of orders had another structure, spin state or filling of the orbitals than the ground state, so their energies don't measure the coupling of its spins.", "The crystal's relaxation began in space group P-31c with 18 atoms in the primitive cell, and didn't keep that symmetry.", "Spins are parallel out to 2.94 Å, and opposed in all of the Ni–Pu pairs at 3.01 Å. The spins form alternating (1 0 −1) layers, 2.4 Å apart.", "This is the lowest state found from 25 collinear starts. The list's distances and energies, per Ni or Pu atom, are from rougher runs with fewer k-points, on one structure close to the final one. With the two compared states relaxed and with the full k-points, this state lies 2.8 meV per Ni or Pu atom below parallel spins. The list leaves out further states, from +0.3 up.", "The starting structure's symmetry leaves electrons in a partly filled degenerate level, so strains that split it were tried too, and led to this state.", "Parallel spins gain 101 meV per Ni or Pu atom on leaving the crystal's symmetry, under which the electrons share a degenerate level's orbitals equally. That comes from filling some of those orbitals rather than others, together with the distortion, and mostly from the filling if the atoms hardly move. The comparison of the orders allows for it.", "The electrons with a U may settle in several states, and this is the lowest that a search found in this cell. A run that starts from free atoms' orbitals, with high parallel spins, ends instead in a metal. That lies 3 meV per atom above the lowest state that a search of the orbitals finds, with both on a starting guess that a learned potential had relaxed and DFT hadn't."]}}